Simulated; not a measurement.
{"formula": "SrLaGaO4", "space_group": "I4mm", "property": "point defect", "of": {"defect": "Mg on La's site"}, "method": {"name": "r²SCAN supercell at one k-point, searched from several starting structures in PBEsol, corrected for its size, and set against HSE06's band edges", "program": "VASP 6.6.1, with our DFT code for the band edges and the permittivity, and pydefect 0.10.1 for the correction", "known_error": "Twenty-four acceptors' levels were 0.26 eV from measured ones on average, and mostly too deep, and localised holes were up to 0.8 eV too deep; formation energies were 0.5 eV off for Schottky and Frenkel pairs, nearly all in halides, and a like calculation of neutral oxygen vacancies was 0.8 eV off."}, "notes": ["Charges from +1 to −1 were calculated, in a supercell of 63 atoms whose images lie 10.3 Å apart. There, at one mean-value k-point, away from Γ, VASP relaxed nine defect structures with PBEsol, and then, with r²SCAN, the best at each charge that the defect held. A relaxation stops, often at its first step in the second functional, once it is predicted to gain under 4 meV more in the first or 8 meV in the second, and that gain is counted. One that runs out of steps may have up to 50 meV left. The size correction (after Kumagai and Oba) uses a static permittivity of 21 to 29 by axis.", "The remaining notes are on the crystal's structure and ground state.", "The gap in r²SCAN is typically 20 to 30% too narrow, by our tests."], "caution": "Some of these results are doubtful; see the notes after them.", "structure": {"cell": {"a": 3.849, "c": 12.575}, "sites": [["Sr", "2a", 0, 0, 0], ["La", "2a", 0, 0, 0.2836], ["Ga", "2a", 0, 0, 0.6353], ["O", "2a", 0, 0, 0.4739], ["O", "2a", 0, 0, 0.8068], ["O", "4b", 0, 0.5, 0.147]], "relaxed_in": "r²SCAN", "starting_structure": "a calculated one from the Materials Project"}, "values": {"host_band_gap_eV": 4.79, "stable_charges": [0, -1], "further_charges_may_be_stable": true, "transition_levels": [{"charges": "0/-1", "above_valence_band_eV": 1.58, "below_conduction_band_eV": 3.2, "kind": "hole localised at the defect"}], "formation_energy_with_fermi_level_at_valence_band_top_eV": {"+1": 2.85, "0": 2.52, "-1": 4.1}, "formation_energy_with_fermi_level_in_mid_gap_eV": 1.71, "growth_for_these_energies": {"favours_the_defect": "most", "chemical_potentials_from_elements_at_0_K_eV": {"Mg": -4.85, "La": -7.61}, "in_equilibrium_with": ["O₂ gas at 1000 K and 1 bar", "solid Sr₂Ga₂O₅ from the Materials Project", "solid MgO from the Materials Project"]}, "unpaired_electrons": {"0": 1, "-1": 0}, "capture_of_a_carrier": {"charge_before": 0, "captures": "electron", "zero_phonon_line_eV": 3.2, "relaxation_energy_eV": 0.98, "mean_phonon_energy_meV": 45, "huang_rhys_factor": 22.1, "classical_barrier_to_nonradiative_capture_eV": 1.25, "emission_peak_if_radiative_eV": 2.22, "emission_width_at_300_K_eV": 0.59}}, "ground_state": {"method": "r²SCAN", "program": "our DFT code", "energy_above_hull_meV_per_atom": 0, "magnetic_order": "none"}, "notes_on_the_results": {"notes": ["Aligned by the mean electrostatic potential, HSE06's valence-band top lies 0.75 eV below r²SCAN's, and its conduction-band bottom 0.28 eV above r²SCAN's, whose gap is 3.76 eV with the supercell's settings. Unless it is said below, a deep level stays put while those edges move, so its depth changes by that edge's shift.", "At the level (0/−1) the hole is localised on a single O (one with 1 Ga, 1 Mg and 4 Sr neighbours). Its energy is taken from the orbital that it empties, in the distorted cell with that orbital filled, since r²SCAN would spread it out, and moves with the valence-band top from r²SCAN to HSE06. It isn't known whether the defect can turn positive, since no starting structure put a second hole into the first one's distortion.", "At a charge of −1, it has 5 O at 2.19 to 2.28 Å, where La had 9 O at 2.39 to 2.74 Å (of which 4 O are now 3.14 Å away). At a charge of 0 the defect has the localised hole. 86% of its orbital is on one O. The O's bond to Ga, of 2.21 Å, lengthens by 0.94 Å, its bond to Mg, of 2.28 Å, shortens by 0.25 Å, and its 4 bonds to Sr, of 2.81 Å, lengthen by between 0.14 and 0.20 Å. The O moves 0.54 Å relative to those neighbours.", "At a charge of +1 it or the atoms near it can rearrange, but the best such structure that was found misses being stable by 0.33 eV where it comes nearest: it has 4 O at 2.03 Å, where La had 9 O at 2.39 to 2.74 Å (of which 5 O are now 3.11 to 3.62 Å away), and lies 0.7 Å off the site, and one O atom has moved 0.9 Å off its site, and two O have formed a bond of 1.56 Å.", "At a charge of 0 the defect can capture an electron from the conduction-band bottom, which frees 3.20 eV. The atoms then move, by 5.2 amu^½ Å in mass-weighted distance, and give 0.98 eV to phonons, so the emission peaks at 2.22 eV. Of that relaxation, 0.44 eV is the correction for the cell's size, mostly for the ions' polarisation beyond it. The motion and its forces are only those within the cell. By the forces that set off that motion, the phonons' mean energy is 45 meV, and so the Huang–Rhys factor is 22. That makes the band 0.49 eV wide at half its height in the cold, and 0.59 eV at 300 K. The two states' parabolas cross 1.3 eV up, which is the classical barrier to capture without light. Any error in HSE06's gap passes into these energies. Stiff modes rule the phonons' mean energy, so the Huang–Rhys factor is a lower bound. In our tests in GaN, this method's emission peaks were 0.15 to 0.9 eV too low.", "Much of the conduction-band bottom lies on La, whose 4f levels r²SCAN misplaces, so the defect's levels are less sure than usual.", "By this method a hole also traps itself in the perfect crystal, by 0.59 eV, so no more than the rest of its depth binds it to the defect.", "O₂ is taken as no richer than at 1000 K and 1 bar, and all else is at 0 K. With the Fermi level less than 0.68 eV below the conduction-band bottom its energy is below zero, so it would form until it had pushed the Fermi level back.", "Only the nearest neighbours are listed, so longer bonds may be left out. HSE06 often makes so wide a gap too narrow, by a few tenths of an eV or, in the widest, by over 2 eV, so levels may lie further from one edge or both than is given, and one just inside the true gap may be missed. The edges' error also passes into the formation energies of charged states, and of those with a shallow or localised carrier."]}, "run_times": {"this_property": ["Our DFT code, r²SCAN single point (7 atoms, 100 k-points): 5 s on 4 vCPUs (Intel Xeon).", "Our DFT code, HSE06 single point with band energies (7 atoms, 75 k-points, bands at 4 k-points): 23 s on 16 vCPUs (Intel Xeon).", "Our DFT code, r²SCAN single point with band energies (7 atoms, 243 k-points, bands at 4 k-points): 5 s on 4 vCPUs (Intel Xeon).", "Our DFT code, r²SCAN DFPT Γ-point phonons, permittivity and Born charges with their ground state (7 atoms, 100 k-points, further k-points of its own for the field's response): 29 s on 4 vCPUs (AMD EPYC).", "pydefect, finite-size charge corrections, 14 runs: 2 to 3 s each on 4 vCPUs, summing to 35 s.", "Its runs, timed or not, include those on the perfect crystal, and any on an element, but not those behind its hull of competing phases."]}}